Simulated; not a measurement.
{"formula": "Ga3AlN4", "space_group": "P-43m", "property": "Raman spectrum", "method": {"name": "harmonic modes at Γ, from force constants, Born charges and Raman tensors by perturbation theory in r²SCAN, with Placzek's formula for a powder's areas at 532 nm and 300 K, off resonance", "program": "The DFT code, with our own scripts for the modes, their symmetries and their areas", "known_error": "In our tests on 40 insulators, half of 110 measured Raman lines were met within 1.4%, and nine in ten within 7%; the line of largest area was the one that is measured strongest in 8 of 10 crystals (whose spectra we took from memory), and no efficiency was set against a measured one."}, "notes": ["Strongest means of largest area. Widths aren't calculated, and a narrow line may stand taller.", "Only a few kinds of bond are examined in naming a mode's motion, so it may also stretch others.", "The remaining notes are on the crystal's structure and ground state.", "The gap in r²SCAN is typically 20 to 30% too narrow, by our tests."], "caution": "Some of these results are doubtful; see the notes after them.", "values": {"lines_allowed_by_symmetry": 6, "strongest_line_cm-1": 572, "strongest_line_percent_of_area": 74, "strongest_line_efficiency_1e-9_per_cm_per_sr": 76, "total_efficiency_1e-9_per_cm_per_sr": 100, "lines": [{"frequency_cm-1": 242, "symmetry": "T2", "area_percent_of_strongest": 8, "kinetic_energy_and_motion": "Ga 72%, Al 19%"}, {"frequency_cm-1": 420, "symmetry": "T2", "area_percent_of_strongest": 2, "kinetic_energy_and_motion": "Ga 46%, Al 40%"}, {"frequency_cm-1": 572, "symmetry": "T2", "area_percent_of_strongest": 100, "kinetic_energy_and_motion": "N 82%; stretches Ga–N"}, {"frequency_cm-1": 662, "symmetry": "T2", "area_percent_of_strongest": 1, "kinetic_energy_and_motion": "N 76%, Al 24%; stretches Al–N"}, {"frequency_cm-1": 692, "symmetry": "E", "area_percent_of_strongest": "<1", "kinetic_energy_and_motion": "N 100%; stretches Ga–N"}, {"frequency_cm-1": 712, "symmetry": "A1", "area_percent_of_strongest": 24, "kinetic_energy_and_motion": "N 100%; stretches Al–N"}], "optical_modes_by_where_symmetry_allows_them": {"Raman": "A1 + E", "Raman and infrared": "4T2", "neither Raman nor infrared": "2T1"}, "mean_electronic_permittivity": 5.12}, "structure": {"cell": {"a": 4.466}, "sites": [["Ga", "3c", 0, 0.5, 0.5], ["Al", "1a", 0, 0, 0], ["N", "4e", 0.2447, 0.2447, 0.2447]], "relaxed_in": "r²SCAN", "starting_structure": "a calculated one from the Open Quantum Materials Database"}, "ground_state": {"method": "r²SCAN", "program": "dft", "energy_above_hull_meV_per_atom": 12, "magnetic_order": "none"}, "notes_on_the_results": {"notes": ["With a least direct gap of only 2.82 eV in r²SCAN, the Raman strengths are rough, and in our test a gap of 1.2 eV gave ZnO the wrong strongest line. They grow fast as a gap narrows, so any error in the gap shows in them, and a laser of 2.33 eV that is near the real gap, or above it, gives other strengths, by resonance.", "Polar modes are given at their transverse frequencies, with only the Raman area that is scattered within about 15 cm⁻¹ of those. Their longitudinal and oblique waves scatter at other frequencies, up to 792 cm⁻¹, and are left out of the lines, the total and the shares.", "A separate calculation of its harmonic spectrum, by frozen waves, found no imaginary mode at its own wavevectors.", "The remaining notes are on the crystal's structure and ground state.", "Another structure of this formula, one from the Materials Project in space group Pm, lies 8 meV per atom below the crystal."]}, "run_times": {"this_property": ["r²SCAN DFPT Γ-point phonons, permittivity and Born charges with their ground state (8 atoms, 256 k-points, further k-points of its own for the field's response): 11 s on 16 vCPUs (AMD EPYC).", "r²SCAN DFPT Raman tensors and χ⁽²⁾ with their ground state (8 atoms, 5×5×5 k-mesh, 7×7×7 k-mesh for the density and further k-points of its own for the field's response): 27 s on 16 vCPUs (AMD EPYC).", "Together these used 10 vCPU-minutes."]}}